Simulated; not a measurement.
{"formula": "Na6FeH8", "space_group": "Fm-3m", "property": "effective masses", "method": {"name": "r²SCAN without spin–orbit coupling or phonons, as the bare bands' conductivity masses, averaged over each edge's carriers at 300 K", "program": "The DFT code and BoltzTraP2 26.3.1"}, "notes": ["The distance to the next band is the least at one k-point, among the states within 0.1 eV of the edge.", "The remaining notes are on the crystal's structure and ground state.", "r²SCAN puts the magnetic metals Cr, Fe and Co too low in energy beside many of their compounds, so this crystal's energy above the hull may be too high."], "caution": "Some of these results are doubtful; see the notes after them.", "values": {"electron_mass_mₑ": 0.79, "electron_density_of_states_mass_mₑ": 1.6, "effective_density_of_conduction_states_at_300_K_per_cm3": 5.2e+19, "conduction_bottom_at": "X", "distance_to_the_next_conduction_band_eV": 2.06, "hole_mass_mₑ": 20, "hole_density_of_states_mass_mₑ": 32, "effective_density_of_valence_states_at_300_K_per_cm3": 4.6e+21, "valence_top_at": "X", "distance_to_the_next_valence_band_eV": 0.0}, "structure": {"cell": {"a": 9.056}, "sites": [["Na", "24d", 0, 0.25, 0.25], ["Fe", "4a", 0, 0, 0], ["H", "8c", 0.25, 0.25, 0.25], ["H", "24e", 0.1846, 0, 0]], "relaxed_in": "r²SCAN", "starting_structure": "a calculated one, made by putting other elements into a structure from the Materials Project or the Crystallography Open Database and relaxing it with the learned potential PET-OMat"}, "ground_state": {"method": "r²SCAN", "program": "dft", "energy_above_hull_meV_per_atom": 49, "magnetic_order": "none"}, "notes_on_the_results": {"notes": ["The gap of these bands, 0.88 eV, is well under HSE06's with spin–orbit coupling, 2.58, but HSE06 can overstate the gaps of such compounds, so either may be the nearer.", "The remaining notes are on the crystal's structure and ground state.", "At its size, the gap in r²SCAN is typically 20 to 40% too narrow, by our tests, and can be under half the real one."], "on_the_method": {"known_error": "We have no test on bands as narrow as its holes', whose masses depend strongly on the functional, and whose real carriers often hop as small polarons."}}, "run_times": {"this_property": ["r²SCAN single point with band energies, 2 runs (15 atoms, 5×5×5 k-mesh): 7 s (bands at 20 k-points) and 16 s (bands at 54 k-points) on 4 vCPUs (Intel Xeon).", "r²SCAN single point with band energies, 3 runs (15 atoms, 5×5×5 k-mesh): from 4 s (bands at 102 k-points) to 11 s (bands at 320 k-points) on 16 vCPUs (Intel Xeon), summing to 23 s.", "BoltzTraP2, band interpolation and Boltzmann transport (15 atoms, 4 bands, 148 irreducible k-points): 5 s on 4 vCPUs (Intel Xeon).", "Together these used 8.0 vCPU-minutes."]}}